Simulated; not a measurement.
{"formula": "ScNi3As2", "space_group": "C2/m", "property": "relaxed structure and formation energy", "method": {"name": "r²SCAN", "program": "dft", "known_error": "On compounds other than oxides and halides in our tests, it missed measured formation enthalpies by 0.06 eV per atom and volumes by 1.6% on average. Its competing phases and elements may have used any of our builds. Put on one zero, their energies agreed within 0.13 meV per atom in nine of ten, but about one magnetic run in fifty ended in another state."}, "notes": ["A learned potential took the relaxation's first steps, and DFT finished it. No distortion of lower symmetry was looked for, except any that an order of spins or orbitals brings, so the crystal may be unstable against one.", "The hull is built from a list of measured and predicted phases of these elements, in the same method. Most of those were relaxed by a learned potential and then loosely by DFT, which in a few left the potential's cell as it was.", "In our tests the cohesive energies of 22 transition metals missed by 0.4 eV per atom on average, and a compound carries its elements' errors in proportion.", "The states at the Fermi level are averaged over about 0.1 eV.", "A label such as Sc1 counts that element's sites, in the structure's order.", "The formation energy is relative to hcp Sc (ferromagnetic in r²SCAN, unlike the real metal; the moments lower that metal by about 40 meV per Sc atom), ferromagnetic fcc Ni and black As (not its usual form).", "Our list of phases has no other structure of this formula, so none was compared."], "values": {"formation_energy_eV_per_atom": -0.683, "energy_above_hull_meV_per_atom": 6, "cohesive_energy_eV_per_atom": 4.64, "band_gap_eV": 0.0, "states_at_fermi_level_per_eV_per_atom": 0.52, "unenhanced_sommerfeld_coefficient_mJ_per_K2_per_mol_of_atoms": 1.22, "density_g_per_cm3": 7.4, "volume_Å3_per_atom": 13.88, "magnetic_order": "none", "dimensions_of_bonding": 3, "is_polar": false, "nearest_neighbours_Å": {"Ni–As": 2.24, "Sc–As": 2.83, "Sc–Ni": 2.86}, "neighbours": {"Sc1": "6 Ni (4 at 2.86 and 2 at 2.97 Å) and 6 As (4 at 2.87 and 2 at 2.92 Å) [ScAs₆ octahedron, angles 81 to 99°]", "Sc2": "6 As (2 at 2.83, 2 at 2.85 and 2 at 2.98 Å) and 11 Ni at 2.91 to 3.36 Å [ScAs₆ trigonal prism]", "Ni1": "4 As (2 at 2.26 and 2 at 2.55 Å, the nearest two 180° apart), 4 Ni at 2.59 Å and 4 Sc at 3.15 Å", "Ni2": "4 As (2 at 2.35 and 2 at 2.46 Å), 5 Ni (1 at 2.55, 2 at 2.59 and 2 at 2.69 Å) and 3 Sc (1 at 2.91, 1 at 2.97 and 1 at 3.30 Å)", "Ni3": "4 As (1 at 2.24, 1 at 2.29 and 2 at 2.38 Å), 5 Ni (1 at 2.55, 2 at 2.69 and 2 at 2.73 Å) and 3 Sc (2 at 3.00 and 1 at 3.25 Å) [NiAs₄ tetrahedron, angles 103 to 116°]", "Ni4": "4 As (1 at 2.29, 1 at 2.32 and 2 at 2.36 Å), 3 Ni (1 at 2.53 and 2 at 2.79 Å) and 2 Sc at 3.04 Å [NiAs₄ tetrahedron, angles 104 to 113°]", "Ni5": "4 As (1 at 2.33, 2 at 2.39 and 1 at 2.45 Å), 5 Ni (1 at 2.53 and 4 at 2.69 Å) and 3 Sc (2 at 2.86 and 1 at 3.32 Å)", "As1": "6 Ni at 2.29 to 2.39 Å and 3 Sc (1 at 2.92 and 2 at 2.98 Å)", "As2": "7 Ni at 2.24 to 2.46 Å and 2 Sc at 2.85 Å", "As3": "5 Ni at 2.29 to 2.55 Å and 4 Sc (2 at 2.83 and 2 at 2.87 Å)"}, "shortest_distances_of_other_pairs_Å": {"Sc–Sc": 3.72}, "lowest_mixture_of_other_formulas": [{"formula": "ScNi4As2", "space_group": "P4_2/mnm", "share_of_atoms": 0.438, "formation_energy_eV_per_atom": -0.608, "structure_is_from": "the Materials Project"}, {"formula": "Sc2Ni12As7", "space_group": "P-6", "share_of_atoms": 0.438, "formation_energy_eV_per_atom": -0.513, "structure_is_by_analogy": true}, {"formula": "ScAs", "space_group": "Fm-3m", "share_of_atoms": 0.125, "formation_energy_eV_per_atom": -1.593, "structure_is_from": "the Materials Project"}], "energy_above_that_mixture_meV_per_atom": 6}, "structure": {"cell": {"a": 15.228, "b": 3.721, "c": 9.196, "beta": 106.5}, "sites": [["Sc", "2a", 0, 0, 0], ["Sc", "4i", 0.1541, 0, 0.6999], ["Ni", "2d", 0, 0.5, 0.5], ["Ni", "4i", 0.042, 0, 0.3356], ["Ni", "4i", 0.2158, 0, 0.3895], ["Ni", "4i", 0.321, 0, 0.0306], ["Ni", "4i", 0.3811, 0, 0.8012], ["As", "4i", 0.1987, 0, 0.1336], ["As", "4i", 0.36, 0, 0.5399], ["As", "4i", 0.4604, 0, 0.2111]], "relaxed_in": "r²SCAN", "before_relaxation": {"source": "a calculated one from the Alexandria database", "space_group": "C2/m", "cell": {"a": 15.388, "b": 3.759, "c": 9.263, "beta": 106.69}, "sites": [["Sc", "2a", 0, 0, 0], ["Sc", "4i", 0.1538, 0, 0.6995], ["Ni", "2d", 0, 0.5, 0.5], ["Ni", "4i", 0.0412, 0, 0.3356], ["Ni", "4i", 0.2154, 0, 0.3898], ["Ni", "4i", 0.3195, 0, 0.0297], ["Ni", "4i", 0.3819, 0, 0.8022], ["As", "4i", 0.1981, 0, 0.1336], ["As", "4i", 0.3602, 0, 0.5397], ["As", "4i", 0.4597, 0, 0.2099]]}}, "notes_on_the_results": {"notes": ["Through its 6 As, Sc1 shares edges with 4 Sc and 10 Ni, and corners with 8 Sc (Sc–As–Sc 139 to 153°) and 12 Ni. Through its 6 As, Sc2 shares faces with 2 Sc, edges with 1 Sc and 11 Ni, and corners with 4 Sc (Sc–As–Sc 139 to 153°) and 14 Ni. Through its 4 As, each Ni shares edges with 3 to 5 Sc and 3 to 7 Ni, and corners with 3 to 6 Sc and 6 to 13 Ni (Ni–As–Ni 102 to 142°).", "The relaxed crystal is itself among the listed phases, one from Alexandria.", "No lower state came from starting with parallel or opposed spins."]}, "run_times": {"relaxation_and_ground_state": ["The learned potential PET-OMat, first guess at the structure, which DFT may not use (18 atoms): 13 s on 4 vCPUs (Intel Xeon).", "r²SCAN single point, 7 runs: from 14 s (18 atoms, 144 k-points, light settings) to 6.1 min (36 atoms, 72 k-points, spin-polarised, light settings) on 4 vCPUs, summing to 9.8 min.", "r²SCAN single point, 5 runs: from 11 s (18 atoms, 144 k-points, spin-polarised, light settings) to 52 s (36 atoms, 80 k-points, spin-polarised, light settings) on 16 vCPUs (AMD EPYC), summing to 1.8 min.", "r²SCAN single point (36 atoms, 72 k-points, spin-polarised, light settings): 5 s on one H100 GPU.", "r²SCAN relaxation (18 atoms, 160 k-points, 5 steps): 48 s on 16 vCPUs (Intel Xeon).", "r²SCAN single point with band energies (18 atoms, 192 k-points, bands at 277 k-points): 3.9 min on 4 vCPUs (Intel Xeon Platinum 8488C).", "Together these used 97 vCPU-minutes and 5 s of an H100."]}}